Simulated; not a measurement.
{"formula": "SrCuSb", "space_group": "P6_3/mmc", "property": "point defect", "of": {"defect": "Li on Sr's site"}, "method": {"name": "r²SCAN+rVV10 supercell at one k-point, searched from several starting structures in PBEsol, corrected for its size, and set against HSE06's band edges", "program": "VASP 6.6.1, with our DFT code for the band edges and the permittivity, and pydefect 0.10.1 for the correction", "known_error": "Twenty-four acceptors' levels were 0.26 eV from measured ones on average, and mostly too deep; formation energies were 0.5 eV off for Schottky and Frenkel pairs, nearly all in halides, and a like calculation of neutral oxygen vacancies was 0.8 eV off; those tests had no host whose gap r²SCAN closes."}, "caution": "Some of these results are doubtful; see the notes after them.", "structure": {"cell": {"a": 4.494, "c": 8.806}, "sites": [["Sr", "2a", 0, 0, 0], ["Cu", "2c", "1/3", "2/3", 0.25], ["Sb", "2d", "1/3", "2/3", 0.75]], "relaxed_in": "r²SCAN+rVV10", "starting_structure": "a calculated one from the Materials Project"}, "values": {"host_band_gap_eV": 0.4, "stable_charges": [0, -1], "transition_levels": [{"charges": "0/-1", "above_valence_band_eV": 0.01, "below_conduction_band_eV": 0.4, "kind": "shallow acceptor"}], "formation_energy_with_fermi_level_at_valence_band_top_eV": {"0": 0.32, "-1": 0.33}, "formation_energy_with_fermi_level_in_mid_gap_eV": 0.13, "growth_for_these_energies": {"favours_the_defect": "most", "chemical_potentials_from_elements_at_0_K_eV": {"Li": -0.97, "Sr": -2.41}, "in_equilibrium_with": ["elemental Cu", "solid Li₄Sr₃Sb₄ from the Materials Project", "solid LiSr₂Cu₃Sb₄ from Alexandria"]}}, "ground_state": {"method": "r²SCAN+rVV10", "program": "our DFT code", "energy_above_hull_meV_per_atom": 0, "magnetic_order": "none"}, "notes_on_the_results": {"notes": ["Charges from +1 to −1 were calculated, in a supercell of 48 atoms whose images lie 11.8 Å apart. There, at one mean-value k-point, away from Γ, VASP relaxed eight defect structures with PBEsol, and then, with r²SCAN+rVV10, the best at each charge that the defect held. A relaxation stops, often at its first step in the second functional, once it is predicted to gain under 4 meV more in the first or 8 meV in the second, and that gain is counted. One that runs out of steps may have up to 50 meV left. The size correction (after Kumagai and Oba) uses a static permittivity of 16.2 to 18.4 by axis. That permittivity may not be converged.", "Aligned by the mean electrostatic potential, HSE06's valence-band top lies 0.24 eV below r²SCAN+rVV10's, and its conduction-band bottom 0.13 eV above r²SCAN+rVV10's, whose gap is 0.03 eV with the supercell's settings. Since its bands meet or nearly do, r²SCAN+rVV10's edges needn't be the same states as HSE06's, so whatever rests on them is rough. Spin–orbit coupling is left out, and may narrow that gap by up to a few tenths of an eV. Unless it is said below, a deep level stays put while those edges move, so its depth changes by that edge's shift.", "The level (0/−1) is shallow: no deeper state of its hole was found by a search that began in PBEsol, and a hydrogen-like model with a calculated band mass of 0.18 free-electron masses binds it by under 0.01 eV.", "At a charge of −1, it has 6 Cu at 3.35 to 3.40 Å, 6 Sb at 3.36 to 3.40 Å and 8 Sr at 4.37 to 4.49 Å, where Sr had 6 Cu at 3.40 Å, 6 Sb at 3.40 Å and 8 Sr at 4.40 to 4.49 Å.", "With the Fermi level less than 0.08 eV below the conduction-band bottom its energy is below zero, so it would form until it had pushed the Fermi level back.", "With so narrow a gap in r²SCAN the bands are far from parabolic, so the band mass is rough, and so is a shallow level's depth. Only the nearest neighbours are listed, so longer bonds may be left out.", "The remaining notes are on the crystal's structure and ground state.", "In r²SCAN+rVV10, a gap as narrow as this crystal's is often half the real one, or less.", "Spin–orbit coupling takes the ground state's density of states at the Fermi level from 0.00 to 0.09 per eV per atom."]}, "run_times": {"this_property": ["Our DFT code, r²SCAN single point, 2 runs (6 atoms): 6 s (75 k-points) and 8 s (405 k-points) on 4 vCPUs (AMD EPYC).", "Our DFT code, r²SCAN single point with band energies, 4 runs (6 atoms, 196 k-points): from 8 s (bands at 12 k-points) to 12 s (bands at 77 k-points) on 4 vCPUs (AMD EPYC), summing to 36 s.", "Our DFT code, HSE06 single point with band energies, 2 runs (6 atoms, 108 k-points): 23 s (bands at 1 k-point) and 45 s (bands at 3 k-points) on 16 vCPUs (AMD EPYC).", "Our DFT code, r²SCAN DFPT Γ-point phonons, permittivity and Born charges with their ground state (6 atoms, 405 k-points, 1,372-point k-mesh for the density and further k-points of its own for the field's response): 2.2 min on 16 vCPUs (AMD EPYC).", "pydefect, finite-size charge corrections, 7 runs: 2 s each on 4 vCPUs (AMD EPYC), summing to 14 s.", "Its runs, timed or not, include those on the perfect crystal, and any on an element, but not those behind its hull of competing phases."]}}